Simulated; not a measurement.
{"property": "core-level binding energies and their shifts (XPS)", "surface": "bare zinc-blende ZnS(110)", "species": "SiMe3(NMe2) ((dimethylamino)trimethylsilane), adsorbed whole. Its N is bonded to 1 Zn of the surface.", "structure_from": "r²SCAN+rVV10 in our DFT code relaxed it, after a search with a learned potential. It's the lowest structure found in which the adsorbate stays whole, and its reactions, which may lead lower, weren't searched for. In that functional it lies at -1.11 eV from the clean slab and the free adsorbate.", "series": ["Core levels after adsorption of SiMe3(NMe2) on the bare (110) faces of zinc-blende semiconductors, changing the compound"], "slab": "The slab was cut from the bulk crystal, with 5 atomic layers and a bare, relaxed back. The lowest 2 are held. Here its cell has 30 Zn, 30 S, Si, 5 C, 15 H and N in all, on 1.22 nm², which makes 0.82 of the added species per nm².", "definition": "A binding energy is the energy that takes one electron out of that atom's core shell, with the other electrons relaxed and the nuclei held, as in the main line of an X-ray photoelectron spectrum (XPS). It counts from the clean face's vacuum level, with the substrate's own lines held where they are on the clean face, as spectra are aligned in practice. A measured spectrum counts from the sample's Fermi level, and so lies several eV lower, so it's the distances between the lines here, the substrate's included, that compare with one. A shift is this line less the other, so that a positive one is a higher binding energy. Its initial-state part is the change in the depth of the shell's Kohn–Sham level without a hole, and its final-state part is the rest, which is negative where the hole is better screened. Satellites, multiplets and vibrations are left out.", "method": "Plane-wave PAW DFT in VASP 6.6.1, in r²SCAN, HSE06 and PBEsol, all on that one structure, with a cutoff of 450 eV, real-space projectors, Gaussian smearing of 0.05 eV, a shifted 2×2 mesh, and the Coulomb kernel cut off across the vacuum. The PAW files are Zn, S_GW, Si_GW, C, H and N_GW. Each energy is the difference of two self-consistent total energies, with and without the hole (ΔSCF). The hole is spherical and has no spin, and the rest of the core is frozen. The runs have no spin. The electron leaves the slab. Our own classical correction turns the thin slab, with a hole in every cell, into a thick solid with one hole. It treats the hole as a charge in a layered dielectric (after Komsa and Pasquarello, Phys. Rev. Lett. 110, 095505, 2013), whose permittivity is the slab's own answer to a field in r²SCAN. With a hole the bands' fillings are held, with few or no empty bands, so VASP's warnings of too few bands and of their order are expected. The energy is minimised until a step gains under 3 meV, or for at most 16 steps (twice, if those still gain over 30), in PBEsol from the ground state's orbitals, and then in each other functional from the last one's. That aims at the state which grows out of the ground state, though where the hole pulls an empty level down, electrons can drift into it. HSE06 took one point of that mesh, plus r²SCAN's change from there to the whole mesh. Charges are Bader's, from critic2, and count the hole's own. They're only a rough guide to a shift, since a hole makes its atom's basin swell, and the border between two atoms of one element moves easily. So a species' gain of Bader electrons overstates what the hole draws from the slab, most of all where its atom is bonded to the surface. A bond here is a distance within about 0.4 Å of the sum of two covalent radii.", "scale": "The calculation gives only differences, so each functional is made to match one measured line of each element, which no shift depends on: Si 2p3/2 at 107.1 eV in SiH4 gas (our estimate from the 107.3 eV that Ozaki et al., 2016 give for Si 2p, which we take for the doublet's centre); N 1s at 405.52 eV in NH3 gas (as given by Jana and Herbert, 2023); C 1s at 290.84 eV in CH4 gas (as given by Wang and Chong, 2025); Zn 2p3/2 at 1021.8 eV from the Fermi level in zinc (as given by the X-Ray Data Booklet), with HSE06 made to match r²SCAN on ZnMe2 gas instead; S 2p3/2 at 170.2 eV in H2S gas (as given by Jolly, 1980). ", "known_errors": "Our lab check was on bare and ended faces of Si, Ge, diamond and SiC, small organic molecules on Si and Ge, and bare III–V faces. r²SCAN missed 31 measured shifts between two lines of one element in one sample by 0.12 eV on average, or 25% of their mean size (HSE06 by 0.12 eV and PBEsol by 0.14 eV), and by 0.6 at most, and had the right sign in 24 of the 25 of 0.2 eV or more. It missed 6 distances between lines of unlike elements by 0.17 eV on average, or 0.06% (HSE06 by 0.16 eV and PBEsol by 0.24 eV), and by 0.3 at most. In a change of those from one species or surface to another it missed by 0.23 eV, or 25% of the changes' mean size. That met our own marks. It had no case like this one, with such a species on this sort of substrate, so these values' errors may be larger. The scale of Zn is set in a metallic crystal, and carries over to other materials less well. On such scales r²SCAN's binding energies of gases were off from measurements by -0.1 to +0.1 eV for Sn, -1.2 to -0.3 eV for Ti, -1.1 to -0.3 eV for Cr, +0.3 to +0.4 eV for Fe and +0.2 to +0.9 eV for Co (at most 0.3%), and no other element was tested. A distance between such a line and another element's has that error too, and shifts between like compounds should be surer. On the molecules by which we chose the PAW files, r²SCAN's shifts differed on average from those of all-electron PySCF, whose whole core relaxes, by 0.18 eV for Si (7%; 6 molecules; 0.11 eV in the final-state part alone), 0.04 eV for N (1%; 8 molecules; 0.02 eV in the final-state part alone), 0.05 eV for C (1%; 10 molecules; 0.03 eV in the final-state part alone), 0.14 eV for Zn (6%; 3 molecules; 0.29 eV in the final-state part alone) and 0.29 eV for S (6%; 6 molecules; 0.05 eV in the final-state part alone). In tests on a few insulators and semiconductors, a line moved by 0.03 eV on average and 0.16 at most with the holes twice as far apart, at the same coverage (21 holes, in PBEsol); by 0.03 eV on average and 0.10 at most with a thicker slab (9 holes, in PBEsol); by 0.01 eV on average and 0.08 at most with a finer k-mesh (15 holes, in PBEsol); by 0.03 eV on average and 0.13 at most with a cutoff of 600 eV and exact projectors (9 holes, in r²SCAN). Between our thin slabs of one compound, the distance of the substrate's own lines from each other varies by up to about 0.4 eV (0.7 in SrTiO₃). No shift of a surface species from a free molecule was checked against measurements, and such a one also has the error of the face's vacuum level. The lines are for this coverage, and include the field of the species in the other cells. In three PBEsol tests outside metals, a quarter of the coverage moved a line by 0.14 to 0.37 eV, or 14 to 27% of the species' change to the vacuum level. A line also depends on its structure: bonds 0.02 Å shorter moved one molecule's Hf 4f by 0.22 eV.", "substrate": {"about": "Its own lines are of a hole on one atom near the clean slab's middle, which is only 4 Å under its outermost atoms, moved by their initial-state shifts to the mean of that element's atoms there.", "binding_energy_eV": {"Zn 2p3/2": {"r²SCAN": 1027.33, "HSE06": 1027.37, "PBEsol": 1027.2}, "S 2p3/2": {"r²SCAN": 167.08, "HSE06": 167.06, "PBEsol": 167.17}}, "electronic_permittivity_in_the_slab's_middle_in_r²SCAN": 5.5, "change_of_the_vacuum_level_from_the_clean_face's_in_r²SCAN_eV": -1.03}, "lines": [{"line": "Si 2p3/2", "atom": "Si1", "which_is": "Si in SiMe3(NMe2), bonded to N and 3 C", "atoms_like_it_with_itself": 1, "bond_lengths_ang": {"N": [1.82], "C": [1.86, 1.86, 1.87]}, "height_over_the_clean_face's_outermost_heavy_atom_ang": 3.3, "binding_energy_eV": {"r²SCAN": 106.33, "HSE06": 106.35, "PBEsol": 106.28}, "shifts": [{"from": "free SiMe3(NMe2)'s Si bonded to N and 3 C", "eV": {"r²SCAN": 0.48, "HSE06": 0.47, "PBEsol": 0.43}, "initial-state_part_in_r²SCAN_eV": 1.54, "final-state_part_in_r²SCAN_eV": -1.06}], "in_r²SCAN": {"bader_charge_without_and_with_the_hole_e": [2.85, 2.04], "species'_gain_of_bader_electrons_with_the_hole": 0.11, "correction_for_the_hole's_images_already_included_eV": 3.04}}, {"line": "N 1s", "atom": "N2", "which_is": "N in SiMe3(NMe2), bonded to 2 C and Si, and to Zn of the surface", "atoms_like_it_with_itself": 1, "bond_lengths_ang": {"C": [1.48, 1.48], "Si": [1.82], "surface Zn": [2.14]}, "height_over_the_clean_face's_outermost_heavy_atom_ang": 2.0, "binding_energy_eV": {"r²SCAN": 404.58, "HSE06": 404.61, "PBEsol": 404.69}, "shifts": [{"from": "free SiMe3(NMe2)'s N bonded to 2 C and Si", "eV": {"r²SCAN": 0.84, "HSE06": 0.85, "PBEsol": 0.8}, "initial-state_part_in_r²SCAN_eV": 2.45, "final-state_part_in_r²SCAN_eV": -1.61}], "in_r²SCAN": {"bader_charge_without_and_with_the_hole_e": [-1.45, -1.3], "species'_gain_of_bader_electrons_with_the_hole": 0.19, "correction_for_the_hole's_images_already_included_eV": 2.84}}, {"line": "C 1s", "atom": "C3", "which_is": "C in SiMe3(NMe2), bonded to 3 H and N", "atoms_like_it_with_itself": 2, "bond_lengths_ang": {"H": [1.09, 1.09, 1.1], "N": [1.48]}, "height_over_the_clean_face's_outermost_heavy_atom_ang": 1.9, "binding_energy_eV": {"r²SCAN": 290.94, "HSE06": 290.96, "PBEsol": 290.86}, "shifts": [{"from": "free SiMe3(NMe2)'s C bonded to 3 H and N", "eV": {"r²SCAN": -0.22, "HSE06": -0.22, "PBEsol": -0.28}, "initial-state_part_in_r²SCAN_eV": 1.24, "final-state_part_in_r²SCAN_eV": -1.46}], "in_r²SCAN": {"bader_charge_without_and_with_the_hole_e": [0.34, -0.81], "species'_gain_of_bader_electrons_with_the_hole": 0.12, "range_of_the_like_atoms'_initial-state_shifts_from_this_one_eV": [0.0, 0.11], "correction_for_the_hole's_images_already_included_eV": 2.81}}, {"line": "C 1s", "atom": "C4", "which_is": "C in SiMe3(NMe2), bonded to 3 H and Si", "atoms_like_it_with_itself": 3, "bond_lengths_ang": {"H": [1.09, 1.09, 1.09], "Si": [1.86]}, "height_over_the_clean_face's_outermost_heavy_atom_ang": 3.4, "binding_energy_eV": {"r²SCAN": 289.78, "HSE06": 289.8, "PBEsol": 289.78}, "shifts": [{"from": "free SiMe3(NMe2)'s C bonded to 3 H and Si (the one at 289.62 eV in r²SCAN, 1.88 Å from its heavy neighbour)", "eV": {"r²SCAN": 0.15, "HSE06": 0.15, "PBEsol": 0.1}, "initial-state_part_in_r²SCAN_eV": 1.2, "final-state_part_in_r²SCAN_eV": -1.05}], "in_r²SCAN": {"bader_charge_without_and_with_the_hole_e": [-0.75, -1.41], "species'_gain_of_bader_electrons_with_the_hole": 0.09, "range_of_the_like_atoms'_initial-state_shifts_from_this_one_eV": [-0.07, 0.15], "correction_for_the_hole's_images_already_included_eV": 3.06}}, {"line": "Zn 2p3/2", "atom": "Zn5", "which_is": "surface Zn bonded to 3 S, and to N of the species", "atoms_like_it_with_itself": 1, "bond_lengths_ang": {"S": [2.3, 2.3, 2.41], "species N": [2.14]}, "height_over_the_clean_face's_outermost_heavy_atom_ang": 0.0, "binding_energy_eV": {"r²SCAN": 1027.09, "HSE06": 1027.13, "PBEsol": 1026.98}, "shifts": [{"from": "the substrate's own line", "eV": {"r²SCAN": -0.24, "HSE06": -0.23, "PBEsol": -0.22}, "initial-state_part_in_r²SCAN_eV": -0.51, "final-state_part_in_r²SCAN_eV": 0.27}], "in_r²SCAN": {"bader_charge_without_and_with_the_hole_e": [0.99, 1.48], "correction_for_the_hole's_images_already_included_eV": 2.52}}], "agreement_of_the_functionals": {"shifts_whose_sign_they_agree_on": 4, "shifts_whose_sign_they_disagree_on": 0, "other_shifts_within_0.1_eV_of_zero_in_one_or_more": 1, "their_mean_span": "0.05 eV, or 12% of the shifts' mean size"}, "clean_face's_top_atoms'_binding_energies_in_r²SCAN_eV": ["Zn bonded to 3 S, 0.5 Å deep: 1027.67", "Zn bonded to 4 S, 2.0 Å deep: 1027.29"], "structure": {"about": "In Å, with z along the outward normal. The atoms with lines are numbered, and the rest of the species and the slab's nearest atoms follow.", "cell_ang": [[11.391, 0.0, 0.0], [0.0, 10.739, 0.0], [0.0, 0.0, 24.0]], "atoms": ["Si1 0.00 0.00 0.00", "N2 0.57 1.12 -1.31", "C3 -0.23 2.37 -1.33", "C4 -1.85 0.10 0.15", "Zn5 0.41 0.31 -3.29", "C 0.58 -1.73 -0.34", "H 1.66 -1.79 -0.48", "H 0.32 -2.36 0.52", "H 0.10 -2.15 -1.22", "C 0.74 0.60 1.61", "H 0.29 0.03 2.43", "H 0.53 1.66 1.80", "H 1.82 0.46 1.66", "H -2.19 1.09 0.45", "H -2.17 -0.61 0.92", "H -2.37 -0.18 -0.77", "C 1.99 1.49 -1.10", "H -1.25 2.16 -1.64", "H 0.21 3.06 -2.05", "H -0.25 2.86 -0.35", "H 2.59 0.59 -0.97", "H 2.10 2.12 -0.21", "H 2.37 2.05 -1.95", "S 2.32 -0.96 -3.33", "S -1.55 -0.89 -3.30", "S 0.36 1.88 -5.12", "S -1.58 4.66 -3.31", "S 2.24 4.62 -3.28", "Zn 0.34 5.67 -3.86", "Zn 4.17 0.19 -3.85", "Zn -3.43 0.21 -3.84", "Zn 2.21 3.28 -5.20", "Zn -1.50 3.29 -5.19"]}, "run_times": ["the ground state of a slab in VASP, in PBEsol and then r²SCAN, with its answer to a field (82 atoms): 738 s on 16 vCPUs (Intel Xeon).", "the ground state of a slab in VASP, in PBEsol and then r²SCAN and then HSE06 (82 atoms): 1,583 s on 16 vCPUs (Intel Xeon).", "a core hole of a slab in VASP, in PBEsol and then r²SCAN, 5 runs (82 atoms): 316 to 504 s each on 16 vCPUs (AMD EPYC, Intel Xeon).", "a core hole of a slab in VASP, in PBEsol and then r²SCAN and then HSE06, 5 runs (82 atoms): 741 to 1,449 s each on 16 vCPUs (AMD EPYC, Intel Xeon)."]}